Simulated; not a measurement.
{"formula": "Li2MnH5", "space_group": "Pmn2_1", "property": "magnetic ground state among collinear orders", "method": {"name": "r²SCAN", "program": "dft", "known_error": "On insulators without a U in our tests, it told rightly whether a magnet has a net moment or is an antiferromagnet in 124 of 135, missed measured ordered moments by 0.4 μB on average, and gave an order to 9 of 22 that really have none. Its competing phases and elements may have used any of our builds. Put on one zero, their energies agreed within 0.13 meV per atom in nine of ten, but about one magnetic run in fifty ended in another state."}, "notes": ["The moments are spins alone, and a site's is that within a sphere whose radius is about 0.4 of its atom's shortest bond.", "A label such as Mn2 counts that element's sites, in the structure's order."], "caution": "Some of these results are doubtful; see the notes after them.", "structure": {"cell": {"a": 5.415, "b": 8.048, "c": 4.994}, "sites": [["Li", "4b", 0.242, 0.0787, 0], ["Li", "4b", 0.2489, 0.5751, 0.3648], ["Mn", "2a", 0, 0.2394, 0.4831], ["Mn", "2a", 0, 0.7414, 0.8673], ["H", "2a", 0, 0.0578, 0.3167], ["H", "2a", 0, 0.2315, 0.8401], ["H", "2a", 0, 0.4385, 0.5669], ["H", "2a", 0, 0.5643, 0.0385], ["H", "2a", 0, 0.7422, 0.5507], ["H", "2a", 0, 0.9365, 0.7881], ["H", "4b", 0.1861, 0.8116, 0.0973], ["H", "4b", 0.2299, 0.321, 0.2565]], "relaxed_in": "r²SCAN", "starting_structure": "a calculated one from the Alexandria database"}, "values": {"magnetic_order": "antiferromagnetic", "kind_of_order_is_decided_in_this_method": false, "net_moment_μB_per_formula_unit": 0.0, "site_moments_μB": {"Mn2": [0.73, -0.73], "Mn1": [2.58, -2.58], "H3": [0.04, -0.04]}, "list_of_orders": [{"order": "the ground state's order (spins opposed in none of the Mn–Mn pairs at 2.77 Å, half at 4.46 Å and none at 4.99 Å)", "energy_meV_per_magnetic_atom": -22}, {"order": "parallel spins", "energy_meV_per_magnetic_atom": 0}, {"order": "spins opposed in none of the Mn–Mn pairs at 2.77 Å, half at 4.46 Å and all at 4.99 Å", "energy_meV_per_magnetic_atom": 9.2}, {"order": "spins opposed in none of the Mn–Mn pairs at 2.77 Å, all at 4.46 Å and none at 4.99 Å", "energy_meV_per_magnetic_atom": 28}, {"order": "spins opposed in all of the Mn–Mn pairs at 2.77 Å, all at 4.46 Å and none at 4.99 Å (2.0 μB on Mn)", "energy_meV_per_magnetic_atom": 427}]}, "ground_state": {"method": "r²SCAN", "program": "dft", "energy_above_hull_meV_per_atom": 43}, "notes_on_the_results": {"notes": ["By their coarse meshes of k-points, the list's energies can be several meV off.", "The crystal's relaxation began in space group Pnma with 32 atoms in the primitive cell, and didn't keep that symmetry.", "The magnetic order is undecided, since a last start reached a state below the one that is given, and no other orders were tried there. Spins are parallel out to 4.44 Å, and opposed in all of the Mn1–Mn2 pairs at 4.47 Å and in none of the Mn1–Mn1 pairs at 4.99 Å. The spins form (010) layers 4.0 Å apart, two up and two down.", "This is the lowest state, but for one that is told of below, found from 30 collinear starts. The list's distances and energies, per Mn, are from rougher runs with fewer k-points, on one structure from earlier in the search, far from the final one. With the two compared states relaxed and with the full k-points, this state lies 61 meV per Mn below parallel spins. The list leaves out further states, from +166 up. In the list, the states at 0, +9.2, +28 and +427 are metals.", "This order ends lower than in the list, after a relaxation that shifts atoms by up to 0.13 Å.", "Relaxed from the opposed order's symmetrised structure and larger moments, the crystal reaches a state with parallel spins that lies 0.2 meV per Mn below the state that is given, with a gap of about 0.6 eV. So it would distort, and the values are the undistorted crystal's.", "Without a U, the gap in r²SCAN of a compound with moments on an open d shell can be several times too narrow."]}}